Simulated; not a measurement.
{"formula": "TbPO4", "space_group": "I4_1/amd", "property": "relaxed structure and ground state", "method": {"name": "HSEsol", "program": "our DFT code", "in_general": "The crystal is relaxed with density functional theory in our DFT code, a plane-wave PAW code, using HSEsol, a hybrid of PBEsol with a quarter of exact exchange at short range, with spin. DFT starts from a learned potential's guess (PET-MAD or PET-OMat) where that lies near the starting structure, and from the starting structure too where the guess goes far. A few collinear magnetic orders are tried wherever a moment survives, and the relaxation keeps the starting symmetry unless such an order lowers it. All this is at 0 K, for perfectly ordered crystals, without zero-point energy, spin–orbit coupling, a Hubbard U or long-range dispersion forces. Here r²SCAN relaxes each crystal first and searches its magnetic orders. HSEsol then relaxes it again on a coarser k-mesh, and its energy is corrected to the usual mesh by the change that r²SCAN shows between the two. In HSE06, where we tested it, that leaves an error of about 2 meV per atom in an insulator, and up to 20 in a metal. Where both functionals give a crystal no moments and a gap of over 0.15 eV, and r²SCAN shows that the coarser mesh displaces its structure, that is corrected in the same way.", "caveats": ["Holding 4f in the core can leave false steps in formation energy against La and Lu, which keep it in the valence. We haven't measured them in HSEsol. A frozen 4f shell overstates the lanthanides' contraction. In our r²SCAN tests against measured cells, insulators' volumes were typically 2% too large with Pr or Nd and 1 to 2% too small with Dy to Tm, against 0.5% too large with Y, La or Lu.", "HSEsol keeps HSE06's screening length, which HSE06's authors chose partly by its agreement with 13 solids' measured band gaps, and this crystal may have been among them.", "Our PAW files hold the 4f electrons of Tb in the core, as those of a trivalent ion, so its 4f moments and levels are left out unless a method treats that shell by name."]}, "notes": ["Tb is calculated as trivalent, with its 4f electrons held in the core, so their moment and levels are left out. Its PAW file is pslibrary's, regenerated by Quantum ESPRESSO 7.5's atomic code with an added f projector that was set by agreement with VASP.", "Holding 4f in the core can leave false steps in formation energy against La and Lu, which keep it in the valence. We haven't measured them in HSEsol. A frozen 4f shell overstates the lanthanides' contraction. In our r²SCAN tests against measured cells, insulators' volumes were typically 2% too large with Pr or Nd and 1 to 2% too small with Dy to Tm, against 0.5% too large with Y, La or Lu."], "values": {"volume_Å3_per_atom": 11.82, "density_g_per_cm3": 5.94, "formation_energy_eV_per_atom": -3.285, "band_gap_eV": 7.89, "least_direct_gap_eV": 8.04, "magnetic_order_without_4f_moments": "none"}, "structure": {"origin_choice": 2, "cell": {"a": 6.88, "c": 5.995}, "sites": [["Tb", "4a", 0, 0.75, 0.125], ["P", "4b", 0, 0.25, 0.375], ["O", "16h", 0, 0.0756, 0.2158]], "relaxed_in": "HSEsol", "starting_structure": "a measured one from the Crystallography Open Database", "before_relaxation": {"space_group": "I4_1/amd", "origin_choice": 2, "cell": {"a": 6.931, "c": 6.061}, "sites": [["Tb", "4a", 0, 0.75, 0.125], ["P", "4b", 0, 0.25, 0.375], ["O", "16h", 0, 0.0764, 0.2175]]}}, "measured": ["Measured at an unlisted temperature: a = 6.931 Å and c = 6.061 Å (Ni et al., American Mineralogist 80, 21, 1995; COD 9001655). The relaxed volume is 2.5% smaller. In the measured cell, the relaxed fractional coordinates put every atom within 0.02 Å of its measured place."], "notes_on_the_results": {"notes": ["Relaxed TbPO₄: space group I4_1/amd, 12 atoms in the primitive cell, 11.82 Å³ per atom, 5.94 g/cm³", "Neighbours: Tb has 8 O (4 at 2.31 and 4 at 2.37 Å) [distorted TbO₈ triangular dodecahedron]. P has 4 O at 1.53 Å. O has 1 P at 1.53 Å and 2 Tb at 2.31 and 2.37 Å. The shortest Tb–Tb distance is 3.75 Å.", "Formation energy: −3.285 eV per atom, from hcp Tb (space group P6_3/mmc, with weak ferromagnetic 5d moments in HSEsol), black P (space group Cmce; measured enthalpies start from red P or else from white P, which lies higher) and O₂ molecules.", "Magnetism: no moments. Tb's 4f moment is left out, since its 4f electrons are held in the core.", "r²SCAN had relaxed the crystal to 12.08 Å³ per atom.", "Band gap (HSEsol): 7.89 eV, indirect, from Γ to a point near k = (0.33, 0.33, 0). The least direct gap is 8.04 eV, at Γ. On this structure r²SCAN's gap is 6.79 eV, and its least direct gap is 7.00 eV. Here k is in the reciprocal axes of the conventional cell."]}, "run_times": {"this_calculation": ["Our DFT code, r²SCAN single point, 4 runs (12 atoms): from 3 s (3×3×3 k-mesh) to 10 s (256 k-points) on 4 vCPUs (Intel Xeon), summing to 31 s.", "Our DFT code, r²SCAN relaxation (12 atoms, 4×4×4 k-mesh, 5 steps): 12 s on 4 vCPUs (Intel Xeon).", "Our DFT code, HSEsol relaxation (12 atoms, 3×3×3 k-mesh, 5 steps): 53 s on 16 vCPUs (Intel Xeon).", "Our DFT code, r²SCAN single point with band energies, 2 runs (12 atoms, 4×4×4 k-mesh): 9 s (bands at 17 k-points) and 13 s (bands at 51 k-points) on 4 vCPUs (AMD EPYC).", "Our DFT code, HSEsol single point with band energies (12 atoms, 32 k-points, bands at 2 k-points): 28 s on 16 vCPUs (AMD EPYC).", "Together these used 26 vCPU-minutes."]}}